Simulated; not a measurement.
{"formula": "InAl3P4", "space_group": "P-43m", "property": "a dopant's or impurity's charge states, levels and formation energy", "of": {"defect": "Y on In's site"}, "series": ["Guests on In's site in InAl3P4 (P-43m)", "Y on In's site in different crystals"], "results": {"r²SCAN": {"method": {"name": "r²SCAN supercell at one k-point, searched from several starting structures in PBEsol, corrected for its size, and set against HSE06's band edges, with the energies of the states that are stable or nearly so from a larger supercell of 96 atoms", "program": "VASP 6.6.1 for the supercells and the alignment of the band edges, and our DFT code for the host's permittivities, gap in HSE06 and competing phases, with our own scripts for the search, the relaxations and the size correction", "known_error": "As it's run here, against 16 measured levels of s and p elements on a site (12 in Si or Ge), this method was 0.09 eV off on average, or 7% of the gap (34% at worst), where guessing mid-gap is 31% off. That passed our mark. It gave no value for 2 more. The tests of the method as it's run here weren't blind: the calculation, and our rules for which values count, were refined after results on those cases had been seen, though nothing was fitted to them. Formation energies were checked only for 8 interstitial 3d metals in Si, and were 0.43 eV (16%) from measured ones on average, and mostly too low.", "formation_energies": "They are VASP's, all shifted by under 0.01 eV, which is our DFT code's difference from it on single points at a charge of 0, each with its own elements. That is because VASP's PAW files here are lighter."}, "values": {"host_band_gap_in_HSE06_eV": 2.4, "stable_charges": [0], "transition_levels": [], "formation_energy_with_fermi_level_at_valence_band_top_eV": {"+1": 2.49, "0": 2.12, "-1": 4.92}, "formation_energy_with_fermi_level_in_mid_gap_eV": 2.12, "growth_for_these_energies": {"favours_the_defect": "most", "chemical_potentials_from_elements_at_0_K_eV": {"Y": -3.0, "In": 0.0}, "in_equilibrium_with": ["the phases into which the crystal would decompose, in its place", "solid InP from the Materials Project", "solid YP from the Materials Project"]}}, "bader_charges": {"method": "Bader's partition of r²SCAN's density in our DFT code, on VASP's structures and spins, in units of e. They are usually much smaller than formal charges.", "by_the_cell's_charge": {"0": {"guest": 1.85, "atom_that_it_replaces": 0.95, "nearest_neighbours": [{"element": "P", "count": 4, "mean_charge": -2.11, "in_the_perfect_crystal": -1.89}]}}}, "second_code": {"method": "Our DFT code repeated the stable states in r²SCAN as single points on VASP's structures and spins, with its own PAW files and its own energies of the elements. It then searched each for a lower electronic state, with the spin free and the atoms held. The structures, the band edges, any change in a larger supercell and any hydrogen-like estimate are taken from the first calculation, so those aren't checked.", "formation_energy_from_the_elements_in_mid_gap": {"VASP_eV": -0.88, "dft_eV": -0.88, "difference_as_percent": 0.2}, "search_by_charge": {"0": "It found no state more than 0.05 eV lower."}}}, "HSE06": {"method": {"name": "HSE06 supercell at one k-point, with the atoms relaxed from where r²SCAN left them after a search in PBEsol, and corrected for its size, with r²SCAN's changes of energy in a larger supercell of 96 atoms", "program": "Our DFT code, after the semilocal runs in VASP 6.6.1, with our own scripts for the search, the relaxations and the size correction", "known_error": "As it's run here, against 18 measured levels of s and p elements on a site (13 in Si or Ge), this method was 0.08 eV off on average, or 9% of the gap (36% at worst), and mostly too high, where guessing mid-gap is 32% off. That passed our mark. The tests of the method as it's run here weren't blind: the calculation, and our rules for which values count, were refined after results on those cases had been seen, though nothing was fitted to them."}, "values": {"host_band_gap_eV": 2.4, "stable_charges": [0], "transition_levels": []}}, "DD-RSH-CAM": {"method": {"name": "DD-RSH-CAM supercell at one k-point, with the atoms relaxed from where r²SCAN left them after a search in PBEsol, and corrected for its size, with r²SCAN's changes of energy in a larger supercell of 96 atoms", "program": "Our DFT code, after the semilocal runs in VASP 6.6.1, with our own scripts for the search, the relaxations and the size correction", "known_error": "As it's run here, against 16 measured levels of s and p elements on a site (13 in Si or Ge), this method was 0.10 eV off on average, or 10% of the gap (42% at worst), and mostly too high, where guessing mid-gap is 31% off. That passed our mark. It gave no value for 2 more. The tests of the method as it's run here weren't blind: the calculation, and our rules for which values count, were refined after results on those cases had been seen, though nothing was fitted to them."}, "values": {"host_band_gap_eV": 2.55, "stable_charges": [0], "transition_levels": []}}}, "agreement": "The functionals r²SCAN, HSE06 and DD-RSH-CAM agree that this defect stays neutral, with no donor or acceptor level. These results aren't independent: the hybrids start from r²SCAN's structures and spins, or from each other's, and try no other charge, and r²SCAN takes HSE06's band edges.", "formation_energy_from_the_elements_in_mid_gap": {"about": "The guest comes from its element at 0 K, and any atom that it replaces returns to its own, so no compound limits their chemical potentials. The Fermi level is in the middle of HSE06's gap, and each method has its own lowest charge there. The elements have r²SCAN's structures and magnetic orders in each method, but for weak moments and moves worth under 0.05 eV, and any change that r²SCAN found in a larger supercell is added in each. Unless it's noted otherwise, the r²SCAN and rev-vdW-DF2 values are VASP's, shifted by our DFT code's difference from it on single points in r²SCAN. The HSE06 value comes from the same code and supercells as its levels, with no dispersion forces. The rev-vdW-DF2 value comes from single points in VASP on r²SCAN's structures and spins, at each charge within 0.5 eV of the lowest in r²SCAN. HSE06's and rev-vdW-DF2's formation energies haven't been checked against measurements. HSE06's value rests on elemental Y, and a hybrid is poorly suited to a metal with partly filled d bands.", "r²SCAN": {"program": "VASP, shifted towards our DFT code", "charge": 0, "energy_eV": -0.88}, "HSE06": {"program": "our DFT code", "charge": 0, "energy_eV": -0.95, "by_charge_with_fermi_level_at_valence_band_top_eV": {"0": -0.95}}, "rev-vdW-DF2": {"program": "VASP, shifted towards our DFT code", "charge": 0, "energy_eV": -0.82}, "agreement": {"on_the_sign": "they agree", "spread_eV": 0.13, "spread_as_percent_of_the_mean_size": 15}}, "explaining_quantities": {"about": "These are for the first supercell, and the charges that came out stable, except those whose energy is only an estimate. Each functional relaxes from the last one's structure, and stops once it's predicted to gain under 8 meV more (16 in r²SCAN, after its first step), so distances may be a few hundredths of an Å off its own minimum, or still the last one's. One k-point can split bonds that should be equal, by as much as 6% for a soft centre in a narrow gap, and so a splitting of that size doesn't show a real distortion. A guest's move off its site may be false too. Orbitals are Kohn–Sham ones at the supercell's one k-point, which misses the band edges, and count from that functional's own valence-band top with no correction for the cell's charge, so they aren't transition levels. The nearest atoms needn't all be bonded.", "host_band_edges_on_r²SCAN's_structure_with_the_mean_potentials_aligned": {"r²SCAN": {"valence_band_top_eV": 0.0, "conduction_band_bottom_eV": 2.06}, "HSE06": {"valence_band_top_eV": -0.28, "conduction_band_bottom_eV": 2.12}}, "host_static_permittivity_in_r²SCAN_principal_values": [10.2, 10.2, 10.2], "r²SCAN": {"moments_and_shares": "within VASP's atomic spheres", "nearest_atoms_of_the_replaced_atom_Å": {"P": [2.52, 2.52, 2.52, 2.52]}, "by_charge": {"0": {"nearest_atoms_Å": {"P": [2.67, 2.67, 2.67, 2.67]}, "guest_off_its_site_Å": 0.02, "largest_move_of_a_host_atom_Å": 0.16, "the_cell's_moment_μB": 0, "highest_filled_orbital": {"eV": -0.32, "percent_on_the_guest": 17}, "lowest_empty_orbital": {"eV": 2.38, "percent_on_the_guest": 27}}}}, "HSE06": {"moments_and_shares": "Hirshfeld's and Voronoi's, in our DFT code", "nearest_atoms_of_the_replaced_atom_Å": {"P": [2.52, 2.52, 2.52, 2.52]}, "by_charge": {"0": {"nearest_atoms_Å": {"P": [2.64, 2.65, 2.65, 2.65]}, "guest_off_its_site_Å": 0.02, "largest_move_of_a_host_atom_Å": 0.14, "the_cell's_moment_μB": 0, "highest_filled_orbital": {"eV": -0.4, "percent_on_the_guest": 6}, "lowest_empty_orbital": {"eV": 2.76, "percent_on_the_guest": 8}}}}, "DD-RSH-CAM": {"moments_and_shares": "Hirshfeld's and Voronoi's, in our DFT code", "nearest_atoms_of_the_replaced_atom_Å": {"P": [2.52, 2.52, 2.52, 2.52]}, "by_charge": {"0": {"nearest_atoms_Å": {"P": [2.64, 2.64, 2.65, 2.65]}, "guest_off_its_site_Å": 0.02, "largest_move_of_a_host_atom_Å": 0.13, "the_cell's_moment_μB": 0, "highest_filled_orbital": {"eV": -0.39, "percent_on_the_guest": 6}, "lowest_empty_orbital": {"eV": 2.91, "percent_on_the_guest": 7}}}}}, "structure": {"host": {"relaxed_in": "r²SCAN", "relaxed_by": "our DFT code", "cell": {"a": 5.579}, "sites": [["In", "1a", 0, 0, 0], ["Al", "3c", 0, 0.5, 0.5], ["P", "4e", 0.261, 0.261, 0.261]], "starting_structure": "an ordered model of a disordered alloy, made by putting other elements into a structure from the Materials Project or the Crystallography Open Database and relaxing it with the learned potential PET-OMat"}, "defect_in_r²SCAN": {"supercell_vectors_Å": [[-5.579, -5.579, 5.579], [-5.579, 5.579, 5.579], [-5.579, 0.0, -11.159]], "the_16_nearest_atoms_from_the_guest_by_charge_Å": {"0": [["P", 1.55, 1.53, 1.54], ["P", -1.54, 1.53, -1.55], ["P", 1.53, -1.56, -1.53], ["P", -1.53, -1.57, 1.53], ["Al", -2.81, -0.03, 2.8], ["Al", 0.01, 2.8, 2.81], ["Al", -2.82, 2.8, -0.02], ["Al", 2.81, -0.03, -2.81], ["Al", 0.0, 2.8, -2.83], ["Al", 2.82, 2.8, 0.0], ["Al", 2.82, -0.01, 2.81], ["Al", -2.81, -0.01, -2.83], ["Al", -2.81, -2.84, 0.0], ["Al", 0.0, -2.84, 2.81], ["Al", 2.82, -2.84, -0.01], ["Al", 0.0, -2.84, -2.82]]}}}, "notes": {"on all the methods": ["Charges from +2 to −2 were calculated, in a supercell of 48 atoms whose images lie 9.7 Å apart. There, at one mean-value k-point, away from Γ, VASP relaxed 30 defect structures with PBEsol, and then, with r²SCAN, the best at each charge that the defect held. A relaxation stops, often at its first step in the second functional, once it is predicted to gain under 4 meV more in the first or 8 meV in the second (16 after its first step), and that gain is counted. One that runs out of steps may have up to 50 meV left. The size correction (after Kumagai and Oba) uses a static permittivity of 10.2. Of the structures in PBEsol, 12 began from random distortions, at charges of +1, 0 and −1. Where PBEsol left other forms near the best there, the lowest few were relaxed in r²SCAN too. Last, one in PBEsol began from the best structure of a nearby charge. That stage found no clearly lower state that is counted.", "An electron that might trap itself beside it wasn't sought.", "Only the nearest neighbours are listed, so longer bonds may be left out.", "Every value leaves out spin–orbit coupling, which in r²SCAN narrows the host's gap by 0.04 eV (2%).", "The host was relaxed with its symmetry kept. On a coarser k-mesh that both codes took, VASP's gap with the supercell's PAW files differs from our DFT code's in HSE06 by +0.001 eV (+0.1%), and in DD-RSH-CAM by +0.004 eV (+0.1%).", "DD-RSH-CAM's share of exact exchange comes from the electronic permittivity in r²SCAN, and wasn't made self-consistent. Fitted to the screening in the random-phase approximation on r²SCAN's bands, its inverse range is 1.23 Å⁻¹.", "The search can still miss a lower structure. In 91 settled defects of a random sample, twelve further random starting structures at each charge that they held lowered the least energy at some Fermi level by over 0.1 eV in 11, in r²SCAN's first supercell. The median of those falls was 0.4 eV (17% of the gap), and the largest 1.9 eV. Counting unstable charges too, 27 of 424 states fell by over 0.1 eV. This record's values include no such further random structures.", "To scale any error here, 0.1 eV is 4.2% of this crystal's gap in HSE06. The tests and other runs of ours that the methods' notes cite mostly used earlier builds of the programs."], "on r²SCAN": ["Aligned by the mean electrostatic potential, HSE06's valence-band top lies 0.28 eV below r²SCAN's, and its conduction-band bottom 0.06 eV above r²SCAN's, whose gap is 2.06 eV with the supercell's settings. Unless it is said below, a deep level stays put while those edges move, so its depth changes by that edge's shift.", "With r²SCAN, VASP also relaxed the states that are stable or nearly so in a larger supercell, of 96 atoms whose images lie 13.7 Å apart, and corrected them likewise. That changed their energies by +0.01 eV at 0. The results include those changes, while the structures are the first cell's. Any other charge takes the change of the nearest one that was repeated. Counting from the valence-band top, the first cell alone gave no level in the gap.", "The defect is neutral at every Fermi level, with no level in the gap. No positive state was found to be stable in the gap (though the crossing (+1/0) lies only 0.37 eV inside the valence band). No negative state was found to be stable in the gap (though the crossing (0/−1) lies only 0.40 eV inside the conduction band).", "At a charge of 0, it has 4 P at 2.67 Å, where In had 4 P at 2.52 Å.", "These energies put the crystal 12 meV per atom above its competing phases of other formulas, which is within the functional's error, so it is taken as level with them, which narrows the chemical potentials' range or fixes them.", "With the Fermi level at the valence-band top, the formation energy is 3.38 eV at a charge of +2 and 8.00 eV at −2. By these runs those charges are never stable, and in a larger cell the defect may not keep them.", "At a charge of +1 and −1, where it isn't stable, the last carriers may be the band's own, which only so small a cell holds near the defect. HSE06 often makes so wide a gap too narrow, by a few tenths of an eV or, in the widest, by over 2 eV, so levels may lie further from one edge or both than is given, and one just inside the true gap may be missed. The edges' error also passes into the formation energies of charged states, and of those with a shallow or localised carrier.", "The chemical potentials rest on energies at 0 K in r²SCAN, by our DFT code, of the elements, the host and any competing phases, each relaxed within its symmetry and searched for lower magnetic states in small cells. Those phases were picked from lists of known and predicted crystals by earlier calculations and learned potentials' estimates, so one may have been missed. Unmeasured cells that seem to be only the host with a little of the guest weren't counted.", "The formation energy depends only on the difference between the two chemical potentials, and other pairs may give the same."], "on HSE06": ["Our DFT code then relaxed the perfect cell and five of the defect's structures in HSE06, on the same lattice. The perfect cell's atoms moved by up to 0.01 Å, which gained 0.00 eV, and the defect's structures were given the same moves beforehand. The valence-band top and the gap of 2.40 eV are HSE06's by our DFT code for the crystal's own cell, whose atoms were relaxed likewise, but on a k-mesh and with its symmetry kept. That hardly changed the gap.", "At each structure's end our DFT code searched for a lower electronic state, with the net spin free. The atoms were held in that search, so it can miss a state that is lower only once they have moved. For the states that count it found none more than 0.03 eV lower.", "With r²SCAN, VASP also relaxed the states that are stable or nearly so in a larger supercell, of 96 atoms whose images lie 13.7 Å apart, and corrected them likewise. That changed their energies by +0.01 eV at 0. HSE06 wasn't run in that cell, and its energies at those charges are given the same changes. Any other charge takes the change of the nearest one that was repeated.", "The defect is neutral at every Fermi level, with no level found in the gap. No positive state was found to be stable in the gap (though the crossing (+1/0) lies only 0.26 eV inside the valence band). No negative state was found to be stable in the gap (though the crossing (0/−1) lies only 0.32 eV inside the conduction band).", "Counting from the valence-band top, the study from r²SCAN's energies, in the same gap, has no level in the gap.", "At a charge of 0, it has 4 P at 2.65 Å, where In had 4 P at 2.52 Å.", "The defect's own relaxation in HSE06 gained 0.02 eV at +2, 0.04 eV at +1, 0.01 eV at 0, 0.01 eV at −1 and 0.01 eV at −2.", "HSE06 often makes so wide a gap too narrow, by a few tenths of an eV or, in the widest, by over 2 eV, so levels may lie further from one edge or both than is given, and one just inside the true gap may be missed."], "on DD-RSH-CAM": ["Our DFT code then relaxed the perfect cell and five of the defect's structures in DD-RSH-CAM, on the same lattice. The perfect cell's atoms hardly moved. The valence-band top and the gap of 2.55 eV are DD-RSH-CAM's by our DFT code for the crystal's own cell, whose atoms were relaxed likewise, but on a k-mesh and with its symmetry kept. That hardly changed the gap. DD-RSH-CAM's share of exact exchange falls from 100% at short range to 13% at long range, which is the inverse of the crystal's electronic permittivity, and is half way between at 0.4 Å.", "At each structure's end our DFT code searched for a lower electronic state, with the net spin free. The atoms were held in that search, so it can miss a state that is lower only once they have moved. For the states that count it found none more than 0.03 eV lower.", "With r²SCAN, VASP also relaxed the states that are stable or nearly so in a larger supercell, of 96 atoms whose images lie 13.7 Å apart, and corrected them likewise. That changed their energies by +0.01 eV at 0. DD-RSH-CAM wasn't run in that cell, and its energies at those charges are given the same changes. Any other charge takes the change of the nearest one that was repeated.", "The defect is neutral at every Fermi level, with no level found in the gap. No positive state was found to be stable in the gap (though the crossing (+1/0) lies only 0.13 eV inside the valence band). No negative state was found to be stable in the gap (though the crossing (0/−1) lies only 0.22 eV inside the conduction band).", "Counting from the valence-band top, the study from r²SCAN's energies, in HSE06's gap of 2.4 eV, has no level in the gap.", "At a charge of 0, it has 4 P at 2.64 Å, where In had 4 P at 2.52 Å.", "The defect's own relaxation in DD-RSH-CAM gained 0.02 eV at +2, 0.04 eV at +1, 0.02 eV at 0, 0.02 eV at −1 and 0.02 eV at −2."]}, "run_times": ["HSE06 single point, with a search for lower states, in our DFT code (48 atoms): 54 s on 8 vCPUs (AMD EPYC).", "HSE06 relaxation, with a search for lower states, in our DFT code, 6 runs (48 atoms): 34 to 484 s each on 8 vCPUs (AMD EPYC, Intel Xeon).", "HSE06 band edges of the host in our DFT code, 2 runs (8 atoms): 5 to 9 s each on 16 vCPUs (AMD EPYC).", "HSE06 relaxation of the host's own cell in our DFT code (8 atoms): 13 s on 8 vCPUs (AMD EPYC).", "DD-RSH-CAM single point, with a search for lower states, in our DFT code (48 atoms): 67 s on 8 vCPUs (AMD EPYC).", "DD-RSH-CAM relaxation, with a search for lower states, in our DFT code, 6 runs (48 atoms): 33 to 562 s each on 8 vCPUs (AMD EPYC, Intel Xeon).", "DD-RSH-CAM band edges of the host in our DFT code, 2 runs (8 atoms): 6 to 10 s each on 16 vCPUs (AMD EPYC).", "DD-RSH-CAM relaxation of the host's own cell in our DFT code (8 atoms): 36 s on 8 vCPUs (Intel Xeon).", "HSE06 single point of a reference in our DFT code, 2 runs (1 to 2 atoms): 15 to 20 s each on 8 vCPUs (AMD EPYC).", "r²SCAN single point, with a search for lower states, in our DFT code, 2 runs (48 atoms): 22 to 33 s each on 8 vCPUs (AMD EPYC).", "r²SCAN single point of a reference in our DFT code, 2 runs (1 to 2 atoms): 4 to 18 s each on 8 vCPUs (AMD EPYC, Intel Xeon)."]}